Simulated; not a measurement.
{"formula": "Tb2Ti2O7", "space_group": "Fd-3m", "property": "electric field gradients and quadrupole couplings", "method": {"name": "r²SCAN", "program": "our DFT code", "known_error": "In our tests on 74 crystals, 83 quadrupole couplings of various elements lay typically 10% from the measured ones, and within 25% four times in five, though small ones can be far off."}, "notes": ["The gradients are for atoms at rest. Vzz is the tensor's principal value of largest size. A coupling is the size of eQVzz/h, for the isotope's tabulated quadrupole moment Q (Stone, IAEA, INDC(NDS)-0833, 2021). A site's number counts its element's sites in the structure's order.", "Any hyperfine field from the 4f moments of Tb is left out.", "The remaining notes are on the crystal's structure and ground state.", "A real form can lie above another if it is made at high pressure or temperature. DFT can also misrank two forms, as r²SCAN puts rutile above anatase, and hcp Co above bcc.", "Tb is calculated as trivalent, with its 4f electrons held in the core, so their moment and levels are left out. Its PAW file is pslibrary's, regenerated with an added f projector that was set by agreement with VASP.", "Tb's filled 4f level can really lie above the anions' bands, and narrow the gap greatly.", "The gap in r²SCAN is usually too narrow, unless a real 4f level lies inside it."], "caution": "Some of these results are doubtful; see the notes after them.", "structure": {"origin_choice": 2, "cell": {"a": 10.119}, "sites": [["Tb", "16c", 0, 0, 0], ["Ti", "16d", 0.5, 0.5, 0.5], ["O", "8a", 0.125, 0.125, 0.125], ["O", "48f", 0.4208, 0.125, 0.125]], "relaxed_in": "r²SCAN", "starting_structure": "a calculated one from the Materials Project"}, "values": {"sites": {"Tb": {"Vzz_1e21_V_per_m2": null}, "Ti": {"Vzz_1e21_V_per_m2": 4.2, "asymmetry": 0.0, "Vzz_axis": "along ⟨111⟩", "isotope": "49Ti", "quadrupole_coupling_size_MHz": 25.1, "highest_NQR_line_MHz": 5.37}, "O1": {"Vzz_1e21_V_per_m2": 0.0}, "O2": {"Vzz_1e21_V_per_m2": -1.07, "asymmetry": 0.9, "isotope": "17O", "quadrupole_coupling_size_MHz": 0.663, "highest_NQR_line_MHz": 0.178}}}, "ground_state": {"method": "r²SCAN", "program": "our DFT code", "energy_above_hull_meV_per_atom": 16, "magnetic_order_without_4f_moments": "none"}, "notes_on_the_results": {"notes": ["In 10²¹ V/m², Vzz comes out as −28.2 (asymmetry 0.00) at Tb. That isn't given as a value, since the 4f electrons are frozen as a round shell, which leaves out their own gradient.", "Among the atoms of Ti, Vzz lies along 4 different directions.", "Where the asymmetry is near 1, Vzz's sign and axis say little.", "The remaining notes are on the crystal's structure and ground state.", "The crystal lies 16 meV per atom above another structure of this formula, one from the Materials Project in space group P2_1."]}, "run_times": {"this_property": ["Our DFT code, r²SCAN single point with electric field gradients (22 atoms, 6×6×6 k-mesh): 13 s on 4 vCPUs (AMD EPYC)."]}}